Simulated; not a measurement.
{"property": "hyperfine couplings of a paramagnetic defect, as ESR and ENDOR would see them", "host": "monoclinic ZrO₂", "formula": "ZrO2", "defect": "Tc on a site of Zr", "symbol": "Tc_Zr", "charge": 1, "spin_S": "1", "method": "Every coupling is calculated by DFT, and not measured, in the plane-wave PAW program VASP 6.6.1 (a patched build), with the tensors as in Szász, Hornos, Marsman and Gali (Phys. Rev. B 88, 075202). Each is under its method's name: the screened hybrid HSE06; DD-PBE0, an unscreened hybrid with a share of 1/ε∞ = 0.206 of exact exchange (with ε∞ from r²SCAN in our DFT code); the meta-GGA r²SCAN; or the GGA PBEsol. With less exact exchange a trapped carrier tends to spread further. The cell has 144 sites, on r²SCAN's lattice from our DFT code, with the Γ point alone, a cutoff of 400 eV and the PAW files O, Tc_sv_GW and Zr_sv_GW. The starting structure and the spin came from an earlier search over sites, shapes and spins, in r²SCAN and HSE06 in our DFT code. HSE06 relaxed it at that spin, aiming at forces under 0.05 eV/Å. Each method was then made self-consistent at that one structure and spin, from HSE06's orbitals. The contact term includes VASP's perturbative term for the core's polarisation at O and Tc, which VASP finds with a GGA's potential in every method. It leaves out the frozen core's polarisation at Zr. No zero-field splitting is given, since this method can't give one for spins on heavier atoms or on separate anions. The calculation is scalar-relativistic, with no spin–orbit coupling, and so has no g shift and no orbital term. It has no vibrations either. Nuclear spins, moments and abundances are from EasySpin's table, after Stone (IAEA INDC(NDS)-0658 and 0650).", "lab_check": "For transition-metal guests' own nuclei, the method missed its check against 28 measured couplings: HSE06's median error in a coupling's size was 39%, with 8 within 30%. DD-PBE0's was 39%, r²SCAN's 51% and PBEsol's 48%. Even the 16 d³ and d⁵ ions of V to Fe, which have little orbital moment, were all too small in size in HSE06, by 30 to 57%. The 5 d⁷ and d⁸ ions of Co, Ni and Cu, whose orbital term is left out, were all too large, by 15 to 216%. For nuclei other than transition-metal guests' own, the method passed its check against 73 measured couplings of 45 centres: HSE06's median error in a coupling's size was 7%, with 65 within 30%. DD-PBE0's was 7%, r²SCAN's 10% and PBEsol's 19%. HSE06's median error in 16 measured quadrupole couplings' sizes was 8%, and 58 of 71 centres had the point group of their source's model. Signs weren't checked, and many of the measured values were read from abstracts or from others' tables. Another 8 measured centres have no finished calculation.", "known_error": "In tests in HSE06 on a few centres, the largest coupling of the atom with the most spin changed by up to 7% in a cell twice as large (5 centres, in SiC, AlN, Si₃N₄ and HfO₂), by up to 3% with a higher cutoff and finer grids (9 centres), and by under 1% when relaxed further (10). In the first two of those tests, weaker couplings changed by up to 11% and 6%. All of those were at the Γ point. For five more centres in smaller cells of InGaZnO₄, In₂O₃ and ZnO, three of them at a mean-value point, the higher cutoff and finer grids changed none by over 4%. In narrower gaps the spin reaches further, and the errors are larger: for Se⁺ in Si, in PBEsol, 512 sites on a mesh changed the nearest Si's coupling by about 20%, and a weaker one by over a factor of two. Each PAW file was tested on a few small radicals or free ions, against all-electron X2C in PySCF in the same functional, with the coupling's operator by our own code. Each isotope below has VASP's error in a for the worst test with s-like spin, and for the worst with pure p or d spin, whose a comes from polarisation alone, where there was such a test. Those errors are percentages of the all-electron HSE06 value, and a positive one lies on the side away from zero. With p or d spin, much of r²SCAN's and PBEsol's difference from HSE06 in a is this error in the core's treatment, so b and the atoms' spins compare the functionals more fairly. The field gradients weren't tested in that way. Quadrupole couplings of B, Zn, Ga, Ge and In may be somewhat off. Searching 47 defects again, with three times the random moves, found a state that was over 0.1 eV lower at 5 of their 154 stable charges (3%), all in oxides.", "definitions": "Couplings are for H = S·A·I, with the state's whole spin S, and include the sign of the isotope's magnetic moment. The isotropic part a is the contact term. The axial part b is half of the dipolar principal value of largest size, so an axial tensor has a + 2b along its axis and a − b across it. At g = 2, 28.0 MHz splits a line by 1 mT. Vzz is the electric field gradient's principal value of largest size, and η is |Vxx − Vyy|/|Vzz|. In the methods other than HSE06, b and Vzz are from the principal values whose axes lie nearest to HSE06's. An atom's spin is the net spin, in electrons, of all the space that is nearer to it than to any other atom, so a vacancy's is shared among its neighbours. The parts by angular momentum are those within its PAW sphere, which misses much of a diffuse orbital and can take in some of a neighbour's. Places are in Å from the defect's middle. They and the axes are in the Cartesian frame of the primitive cell below. A small v is a vacancy.", "notes": ["Spin lies in the d shell of Tc. Except in high-spin d⁵ and octahedral d³, the missing orbital term can change its couplings by up to a factor of three, or even their sign.", "A small a of Zr is rough, and wasn't used in finding the point group. The couplings were calculated with VASP's fine grid doubled. "], "structure_in_HSE06": {"in_words": "One Tc lies on a 7-fold site of Zr, with 7 O at 1.92 to 2.17 Å.", "atoms_as_element_x_y_z_spin": ["Tc 0.00 0.00 0.00 1.61", "O -1.58 1.08 -0.22 0.08", "O -1.17 -1.39 0.74 0.11", "O -0.74 -0.67 -1.73 0.03", "O 1.50 -1.07 -0.91 0.04", "O 0.62 1.43 1.39 0.05", "O 1.07 -0.97 1.57 0.00", "O 1.04 1.51 -1.16 0.02"]}, "spin_on_all_atoms_by_element": {"HSE06": {"O": 0.36, "Tc": 1.61, "Zr": 0.03}, "DD-PBE0": {"O": 0.38, "Tc": 1.59, "Zr": 0.03}, "r²SCAN": {"O": 0.41, "Tc": 1.56, "Zr": 0.04}, "PBEsol": {"O": 0.5, "Tc": 1.45, "Zr": 0.06}}, "isotopes": {"⁹⁹Tc": {"I": "9/2", "γ/2π_MHz/T": 9.629, "Q_barn": -0.129, "natural_abundance_percent": 0.0, "tests_on_radicals": {"with pure d spin": {"all_electron_a_in_HSE06_MHz": -621, "VASP's_error_percent": {"HSE06": 1, "r²SCAN": 2, "PBEsol": 0}}}}, "¹⁷O": {"I": "5/2", "γ/2π_MHz/T": -5.774, "Q_barn": -0.0256, "natural_abundance_percent": 0.038, "tests_on_radicals": {"with s-like spin": {"all_electron_a_in_HSE06_MHz": -275, "VASP's_error_percent": {"HSE06": 3, "r²SCAN": 15, "PBEsol": 6}}, "with pure p spin": {"all_electron_a_in_HSE06_MHz": -58.8, "VASP's_error_percent": {"HSE06": 5, "r²SCAN": 69, "PBEsol": 19}}, "VASP's_error_in_b_in_HSE06_percent": 2}}, "⁹¹Zr": {"I": "5/2", "γ/2π_MHz/T": -3.975, "Q_barn": -0.176, "natural_abundance_percent": 11.22, "tests_on_radicals": {"with pure d spin": {"all_electron_a_in_HSE06_MHz": 241, "VASP's_error_percent": {"HSE06": 16, "r²SCAN": 58}}, "with s-like spin": {"all_electron_a_in_HSE06_MHz": -255, "VASP's_error_percent": {"HSE06": -12, "r²SCAN": -9, "PBEsol": -10}}, "VASP's_error_in_b_in_HSE06_percent": 0}}}, "about_the_shells": "No symmetry was imposed on the runs. The approximate point group has those of the crystal's operations that keep the nearby atoms within 0.07 Å (0.2 Å in a flexible network, if its bonds match), and the main spins and their couplings within 15%, in HSE06 or on a mesh if one was run. Spins and tensors are averaged over it, since the supercell and its k-point often have less symmetry than the defect. Where they split like nuclei by more than that, the group found is too low. A shell is the nuclei of one element that lie about as far from the defect's middle and whose principal values match within about 5% of the largest, by symmetry or by chance. Its values are their mean, and its place, neighbours and axis are those of one of them. Only the defect's own atoms, those with the most spin and the most strongly coupled are given, and none that lies nearly as close to the defect's image in the next cell. The values are for one frozen structure, whose spin can be gathered on fewer atoms than ESR finds. A real centre that hops or tunnels between like distortions shows their average, and one on another of the host's sites may differ.", "approximate_point_group": "C1", "shells": [{"nucleus": "⁹⁹Tc", "count": 1, "role": "the defect's own and the one with the most spin in HSE06", "place_Å": "0.00 0.00 0.00", "neighbours": "7 O at 1.92 to 2.17 Å", "spin_on_each_atom": {"HSE06": 1.61, "DD-PBE0": 1.587, "r²SCAN": 1.556, "PBEsol": 1.446}, "spin_in_its_sphere_in_HSE06": {"s": 0.007, "p": 0.009, "d": 1.535, "f": 0.001}, "isotropic_a_MHz": {"HSE06": -333, "DD-PBE0": -332, "r²SCAN": -310, "PBEsol": -219}, "core's_part_of_a_in_HSE06_MHz": -83.0, "axial_b_MHz": {"HSE06": 38.4, "DD-PBE0": 38.1, "r²SCAN": 34.8, "PBEsol": 36.2}, "principal_values_in_HSE06_MHz": [-406, -336, -256], "quadrupole_coupling_eQVzz/h_MHz": {"HSE06": -28.0, "DD-PBE0": -27.7, "r²SCAN": -26.3, "PBEsol": -26.6}, "η_in_HSE06": 0.55}, {"nucleus": "¹⁷O", "count": 1, "place_Å": "-1.58 1.08 -0.22", "from_the_nearest_atom_with_the_most_spin_Å": 1.92, "neighbours": "1 Tc at 1.92 Å and 2 Zr at 2.16 to 2.23 Å", "spin_on_each_atom": {"HSE06": 0.081, "DD-PBE0": 0.083, "r²SCAN": 0.083, "PBEsol": 0.096}, "spin_in_its_sphere_in_HSE06": {"s": 0.001, "p": 0.05}, "isotropic_a_MHz": {"HSE06": -4.84, "DD-PBE0": -4.61, "r²SCAN": -7.61, "PBEsol": -3.1}, "core's_part_of_a_in_HSE06_MHz": 4.43, "axial_b_MHz": {"HSE06": -5.38, "DD-PBE0": -5.41, "r²SCAN": -5.25, "PBEsol": -5.48}, "principal_values_in_HSE06_MHz": [-15.6, 3.18, -2.09], "axis_of_b_in_HSE06": "0.55 0.83 -0.07", "quadrupole_coupling_eQVzz/h_MHz": {"HSE06": -4.23, "DD-PBE0": -4.13, "r²SCAN": -3.9, "PBEsol": -3.54}, "η_in_HSE06": 0.51}, {"nucleus": "¹⁷O", "count": 1, "place_Å": "-1.17 -1.39 0.74", "from_the_nearest_atom_with_the_most_spin_Å": 1.97, "neighbours": "1 Tc at 1.97 Å and 2 Zr at 2.13 to 2.17 Å", "spin_on_each_atom": {"HSE06": 0.109, "DD-PBE0": 0.113, "r²SCAN": 0.118, "PBEsol": 0.131}, "spin_in_its_sphere_in_HSE06": {"s": 0.001, "p": 0.071}, "isotropic_a_MHz": {"HSE06": -2.11, "DD-PBE0": -1.81, "r²SCAN": -6.46, "PBEsol": -0.04}, "core's_part_of_a_in_HSE06_MHz": 6.28, "axial_b_MHz": {"HSE06": -6.35, "DD-PBE0": -6.38, "r²SCAN": -6.11, "PBEsol": -6.34}, "principal_values_in_HSE06_MHz": [-14.8, 8.82, -0.35], "axis_of_b_in_HSE06": "-0.46 0.59 0.66", "quadrupole_coupling_eQVzz/h_MHz": {"HSE06": -5.08, "DD-PBE0": -4.97, "r²SCAN": -4.78, "PBEsol": -4.39}, "η_in_HSE06": 0.1}, {"nucleus": "¹⁷O", "count": 1, "place_Å": "1.07 -0.97 1.57", "from_the_nearest_atom_with_the_most_spin_Å": 2.13, "neighbours": "1 Tc at 2.13 Å, 3 Zr at 2.20 to 2.31 Å and 1 O at 2.42 Å", "spin_on_each_atom": {"HSE06": -0.003, "DD-PBE0": -0.001, "r²SCAN": 0.002, "PBEsol": 0.013}, "spin_in_its_sphere_in_HSE06": {"s": -0.001, "p": -0.015}, "isotropic_a_MHz": {"HSE06": 1.82, "DD-PBE0": 1.48, "r²SCAN": 0.17, "PBEsol": 0.67}, "core's_part_of_a_in_HSE06_MHz": -1.14, "axial_b_MHz": {"HSE06": 3.44, "DD-PBE0": 3.26, "r²SCAN": 3.05, "PBEsol": 2.44}, "principal_values_in_HSE06_MHz": [8.7, -2.72, -0.53], "axis_of_b_in_HSE06": "0.40 -0.47 0.79", "quadrupole_coupling_eQVzz/h_MHz": {"HSE06": -4.31, "DD-PBE0": -4.26, "r²SCAN": -4.18, "PBEsol": -3.91}, "η_in_HSE06": 0.17}, {"nucleus": "¹⁷O", "count": 1, "place_Å": "1.50 -1.07 -0.91", "from_the_nearest_atom_with_the_most_spin_Å": 2.05, "neighbours": "1 Tc at 2.05 Å and 3 Zr at 2.18 to 2.31 Å", "spin_on_each_atom": {"HSE06": 0.041, "DD-PBE0": 0.043, "r²SCAN": 0.046, "PBEsol": 0.056}, "spin_in_its_sphere_in_HSE06": {"p": 0.017}, "isotropic_a_MHz": {"HSE06": -1.49, "DD-PBE0": -1.51, "r²SCAN": -3.98, "PBEsol": -1.02}, "core's_part_of_a_in_HSE06_MHz": 1.62, "axial_b_MHz": {"HSE06": -3.39, "DD-PBE0": -3.37, "r²SCAN": -3.34, "PBEsol": -3.31}, "principal_values_in_HSE06_MHz": [-8.28, 5.2, -1.4], "quadrupole_coupling_eQVzz/h_MHz": {"HSE06": -4.22, "DD-PBE0": -4.16, "r²SCAN": -4.12, "PBEsol": -3.77}, "η_in_HSE06": 0.22}, {"nucleus": "¹⁷O", "count": 1, "place_Å": "0.62 1.43 1.39", "from_the_nearest_atom_with_the_most_spin_Å": 2.09, "neighbours": "1 Tc at 2.09 Å and 3 Zr at 2.19 to 2.34 Å", "spin_on_each_atom": {"HSE06": 0.05, "DD-PBE0": 0.052, "r²SCAN": 0.055, "PBEsol": 0.065}, "spin_in_its_sphere_in_HSE06": {"s": 0.001, "p": 0.025}, "isotropic_a_MHz": {"HSE06": -2.34, "DD-PBE0": -2.32, "r²SCAN": -5.09, "PBEsol": -1.64}, "core's_part_of_a_in_HSE06_MHz": 2.26, "axial_b_MHz": {"HSE06": 3.27, "DD-PBE0": 3.23, "r²SCAN": 3.16, "PBEsol": 3.08}, "principal_values_in_HSE06_MHz": [-8.27, 4.2, -2.96], "quadrupole_coupling_eQVzz/h_MHz": {"HSE06": -3.9, "DD-PBE0": -3.83, "r²SCAN": -3.71, "PBEsol": -3.47}, "η_in_HSE06": 0.33}, {"nucleus": "¹⁷O", "count": 1, "place_Å": "-0.74 -0.67 -1.73", "from_the_nearest_atom_with_the_most_spin_Å": 2.0, "neighbours": "1 Tc at 2.00 Å and 2 Zr at 2.10 to 2.11 Å", "spin_on_each_atom": {"HSE06": 0.035, "DD-PBE0": 0.036, "r²SCAN": 0.038, "PBEsol": 0.044}, "spin_in_its_sphere_in_HSE06": {"s": 0.001, "p": 0.015}, "isotropic_a_MHz": {"HSE06": -2.46, "DD-PBE0": -2.47, "r²SCAN": -4.28, "PBEsol": -2.08}, "core's_part_of_a_in_HSE06_MHz": 1.37, "axial_b_MHz": {"HSE06": -2.88, "DD-PBE0": -2.86, "r²SCAN": -2.64, "PBEsol": -2.68}, "principal_values_in_HSE06_MHz": [-8.23, 2.55, -1.7], "axis_of_b_in_HSE06": "0.70 0.68 -0.22", "quadrupole_coupling_eQVzz/h_MHz": {"HSE06": -4.15, "DD-PBE0": -4.07, "r²SCAN": -3.88, "PBEsol": -3.61}, "η_in_HSE06": 0.4}, {"nucleus": "⁹¹Zr", "count": 1, "place_Å": "-0.44 -2.14 2.65", "from_the_nearest_atom_with_the_most_spin_Å": 3.43, "neighbours": "7 O at 2.04 to 2.28 Å", "spin_on_each_atom": {"HSE06": 0.004, "DD-PBE0": 0.004, "r²SCAN": 0.005, "PBEsol": 0.007}, "spin_in_its_sphere_in_HSE06": {"s": 0.002, "p": 0.001, "d": 0.002}, "isotropic_a_MHz": {"HSE06": -6.08, "DD-PBE0": -6.18, "r²SCAN": -5.68, "PBEsol": -6.77}, "axial_b_MHz": {"HSE06": -0.75, "DD-PBE0": -0.77, "r²SCAN": -0.77, "PBEsol": -0.91}, "principal_values_in_HSE06_MHz": [-7.57, -5.59, -5.06], "axis_of_b_in_HSE06": "0.00 -0.58 0.81", "quadrupole_coupling_eQVzz/h_MHz": {"HSE06": -23.9, "DD-PBE0": -23.8, "r²SCAN": -23.6, "PBEsol": -23.3}, "η_in_HSE06": 0.2}], "agreement_between_methods": {"about": "Each is against HSE06. The overlap is 1 − Σ|s − s′|/Σ(|s| + |s′|) over all atoms, and is 1 where their spins are the same. The counts and the mean are over the shells above that have a principal value of 5 MHz or more in HSE06, and the mean is of the changes' sizes, in the principal value whose axis lies nearest to that of HSE06's largest. DD-PBE0 has nearly HSE06's share of exact exchange in this host, so their agreement is little test.", "DD-PBE0": {"overlap_of_the_atoms'_spins": 0.99, "shells_with_the_same_sign_of_a": "8 of 8", "same_strongest_shell": true, "mean_change_in_the_largest_principal_value_percent": 2}, "r²SCAN": {"overlap_of_the_atoms'_spins": 0.97, "shells_with_the_same_sign_of_a": "8 of 8", "same_strongest_shell": true, "mean_change_in_the_largest_principal_value_percent": 20}, "PBEsol": {"overlap_of_the_atoms'_spins": 0.92, "shells_with_the_same_sign_of_a": "8 of 8", "same_strongest_shell": true, "mean_change_in_the_largest_principal_value_percent": 16}}, "host_crystal": {"space_group": "P2_1/c", "primitive_cell_Å": ["5.1534 0.0000 -0.0098", "0.0000 5.2249 0.0000", "-0.8617 0.0000 5.2606"], "supercell_matrix": [[-1, -2, -1], [1, -2, 1], [-2, 1, 1]], "nearest_image_Å": 12.5}, "run_times": ["a rough start in PBEsol or PBEsol+U, an HSE06 relaxation, and the couplings in HSE06 and then in the three other methods, in VASP (144 atoms): 12,893 s on 16 vCPUs (AMD EPYC)."]}